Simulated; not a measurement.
{"formula": "W4MoCr", "space_group": "P4/mmm", "property": "optical response and colour of a metal", "method": {"name": "r²SCAN", "program": "dft", "known_error": "In our tests on 21 metals, its reflectance near 633 nm missed the measured one by 4 percentage points in the median, but by 19 to 28 in copper, TiN and AuAl₂, and in an earlier test by 38 in VN."}, "notes": ["The spectrum is that of independent particles, without local fields or spin–orbit coupling. The free electrons' damping isn't calculated, but taken as 0.1 eV. The transitions between bands are smeared by 0.1 eV, and their lifetimes, which would smooth peaks and dips, are left out.", "A reflectance is a flat surface's at normal incidence, and the colour is that of its mirror reflection in daylight. They and ε are means over polarisations. The film is free-standing and has that mean ε, and the sunlight is AM1.5G. The sphere is far smaller than the wavelength, and a value for a range is a mean over photon energy.", "The lowest plasmon is taken as the first energy at which ε₁ rises through zero with an ε₂ under 2, or under 5 if that zero is sharp. The strongest peak of energy loss can lie far higher. Over 8 eV ε₁ often grazes zero, so the plasmon can be many eV wide, and another zero could have counted. Its energy hasn't been tested against measurement.", "The remaining notes are on the crystal's structure and ground state.", "r²SCAN puts the magnetic metals Cr, Fe and Co too low in energy beside many of their compounds, so one that has been made can seem unstable, most of all where that element is among its competing phases."], "values": {"unscreened_plasma_energy_of_free_electrons_eV": 6.65, "least_unscreened_plasma_energy_over_polarisations_eV": 6.57, "polarisation_of_plasmon_and_onset": "none, as they are those of the mean ε", "lowest_plasmon_eV": 15.92, "interband_onset_eV": null, "reflectance_percent": {"450 nm": 58, "550 nm": 56, "633 nm": 57, "650 nm": 57}, "permittivity_at_633_nm": {"ε1": 3.4, "ε2": 27}, "interband_ε2": {"0.5 eV": 51, "0.75 eV": 38, "1 eV": 26, "1.25 eV": 24, "1.5 eV": 28, "2 eV": 27, "3 eV": 22, "5 eV": 23}, "colour_CIELAB": {"L*": 80, "a*": 1, "b*": -1, "C*": 1}, "sunlight_absorbed_by_an_opaque_piece_percent": 37, "daylight_through_a_10_nm_film_percent": 16, "width_of_hyperbolic_range_eV": 0.0, "absorption_of_a_small_sphere_in_water_um2_per_um3": {"400 to 700 nm": 9.8, "700 to 1350 nm": 4.7}, "mean_interband_ε2_from_800_to_2500_nm": 31}, "structure": {"cell": {"a": 3.119, "c": 9.347}, "sites": [["W", "2g", 0, 0, 0.3415], ["W", "2h", 0.5, 0.5, 0.1704], ["Mo", "1a", 0, 0, 0], ["Cr", "1d", 0.5, 0.5, 0.5]], "relaxed_in": "r²SCAN", "starting_structure": "a calculated one from the Alexandria database"}, "ground_state": {"method": "r²SCAN", "program": "dft", "energy_above_hull_meV_per_atom": 86, "magnetic_order": "none"}, "notes_on_the_results": {"notes": ["The free electrons' plasma energy is 6.65 eV (6.7 across c and 6.6 along c). The mean ε₁ first rises through zero at 1.41 eV, but with an ε₂ of 28 that is too damped to count as a plasmon. The lowest zero that is sharp, or has little loss, is the plasmon at 15.92 eV.", "Up to 8 eV, the mean ε₂ of the transitions between bands has a local peak of 23 at 5.1 eV. It is already over 1 at 0.3 eV, the lowest energy that is looked at, so no onset is given. A clear window, in which it stays under 1 just above the plasmon, is looked for only where the plasmon lies under 5 eV.", "The absorption of a small sphere of it in water has no strong, clear peak between 0.5 and 5 eV, but rises to 24 μm² per μm³ by 5 eV. The sphere's plasmon needs ε₁ near −3.5 and a small ε₂.", "From 3.06 eV to 3.38 eV, ε₁ is negative for one polarisation and positive for another, and that is the widest of several such stretches. But to count as hyperbolic it has to be larger in size than ε₂ in both, and no such range is 0.05 eV wide. Within that stretch it comes nearest at 3.21 eV, where ε is −1.2 + 20i across c and 1.2 + 20i along c."]}, "run_times": {"this_property": ["r²SCAN single point with independent-particle optics (6 atoms, 726 k-points, 363-point k-mesh for the optics, 103 bands, k·p interpolation between the k-points): 70 s on 4 vCPUs (AMD EPYC)."]}}